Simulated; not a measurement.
{"reaction": "Zn(OtBu)2 + H2S → Zn(OtBu)(SH) + tBuOH", "what": "Exchange of OtBu in bis(tert-butoxo)zinc with H2S, in the gas", "ligands": {"OtBu": "tert-butoxo", "SH": "sulfanyl"}, "about": "Each species is calculated as one uncharged molecule in vacuum, in its lowest form found, whatever its form in a real solid, liquid or vapour. Molecules are chosen to fill series, and some have never been made.", "series": ["Exchange of X in ZnX2 with H2S, in the gas", "Exchange of OtBu in Zn(OtBu)2 with a co-reactant, in the gas"], "method": {"program": "The DFT code, in Gaussian basis sets, with all electrons and scalar relativity (X2C).", "structures": "Shapes, conformers and spins were searched with the learned potential OrbMol-v2. The lowest few of each spin were then relaxed in PBE0-D3(BJ), which also gave the harmonic vibrations. That used x2c-TZVPPall on C and H, and the energies' basis on other atoms.", "energies": "Single points on those structures, each with a search for lower electronic states, in x2c-TZVPPall (quadruple zeta from K on) with added diffuse functions, and with no counterpoise correction. Open shells are unrestricted, and so is a singlet where that lowers it. Each species has the spin that is lowest in ωB97M-V, which is the main method. ωB97M(2) is a double hybrid.", "CCSD(T)": "On restricted Hartree–Fock orbitals, in x2c-TZVPPall, plus MP2's change on going to x2c-QZVPPall with added diffuse functions. Hf to Hg instead have cc-pwCVTZ-PP and cc-pwCVQZ-PP, with core potentials. The valence is correlated, with any shells just under it, and the rest is frozen. It isn't extrapolated to a complete basis.", "thermal_terms": "An ideal gas at 1 bar, of rigid rotors with PBE0-D3(BJ)'s unscaled harmonic vibrations. The entropy of modes under about 100 cm⁻¹ is damped by Grimme's formula. Only one conformer counts, so entropies and free energies of floppy molecules are rough. All the methods share these terms, and the spin–orbit shift.", "charges_and_bond_orders": "Intrinsic charges and spin populations come from the DFT code's own form of intrinsic atomic orbitals, and bond orders are Wiberg–Mayer indices in similar orbitals.", "spin_orbit_coupling": "Only degenerate radicals' first-order lowering is counted, from their PBE0 orbitals, or for a free atom from the DFT code's built-in PBE atom."}, "check_against_measurements": "This reaction counts as unchecked, as the check had too few cases like it. On 30 measured exchange enthalpies (nearly all the mean, per ligand, of replacing all of a centre's halides, methyls or hydrides with HF or water), ωB97M-V is off by a mean of 5 kJ/mol (11%), and passes the marks that were set beforehand.", "check_of_the_search": "Of 139 random reactions that were searched again, with 2.5 times the effort and other random starts, 0 of 263 species and 2 of 32 saddles came out over 4 kJ/mol lower. The largest fall in a barrier was 41 kJ/mol (13%). The reaction enthalpies moved by a mean of 0.1 kJ/mol (0.04%). That leaves out 1 whose repeat hadn't ended.", "products_less_reactants": {"enthalpy_at_298_K_kJ_per_mol": {"ωB97M-V": -55.9, "PBE0-D3(BJ)": -60.7, "r²SCAN-D4": -52.8, "ωB97M(2)": -51.2, "CCSD(T)": -45.4}, "agreement": "The 5 values agree on its sign. They span 15 kJ/mol, or 27% of ωB97M-V's.", "its_parts_kJ_per_mol": {"ωB97M-V electronic energy": -64.6, "spin–orbit shift": 0.0, "PBE0-D3(BJ) zero-point energy": 11.2, "heating to 298 K": -2.5}, "PBE0-D3(BJ)_entropy_at_298_K_J_per_mol_K": 33, "ωB97M-V_Gibbs_energy_at_1_bar_kJ_per_mol": {"298 K": -66, "500 K": -74, "700 K": -83}, "D3(BJ)_dispersion's_part_of_PBE0's_value_kJ_per_mol": 5.0}, "barrier": {"path": "One step, in the reactant's spin, in which one molecule of the co-reactant binds to the centre, and passes a hydrogen to the leaving ligand's donor atom. No other mechanism was searched, and one may be faster. Any complex of the two reactants isn't calculated here. Where a Lewis acid meets a base such as NH3 or H2O, the barrier from their complex can be higher by 100 kJ/mol or more.", "search": "It's the lowest found in 40 tries with the learned potential OrbMol-v2, refined in PBE0-D3(BJ). Only the potential's own saddle, which lies close by, was followed downhill to both sides.", "check_against_measurements": "This kind of step is unchecked, as the check had no such case. A check on 9 measured activation energies (of β-hydride elimination from alkyls of B, Al and Ga, and of the decay of SiH4, Si2H6 and GeH4) missed its marks, as only 5 gave a saddle in PBE0. With ωB97M-V added for such saddles, 9 of the same cases give one, and ωB97M-V is off by a mean of 10 kJ/mol (6.3%), and most on Si2H6, whose saddle lies under its products. Its changes between like molecules are 83% off, and too few are clear for a verdict.", "notes": ["The saddle lies below the separate reactants, which first bind to each other."], "from_the_separate_reactants_to_the_saddle_without_tunnelling": {"enthalpy_at_298_K_kJ_per_mol": {"ωB97M-V": -15.4, "PBE0-D3(BJ)": -28.5, "r²SCAN-D4": -28.5, "ωB97M(2)": -13.8, "CCSD(T)": -16.3}, "agreement": "The 5 values agree on its sign. They span 15 kJ/mol, or 95% of ωB97M-V's.", "its_parts_kJ_per_mol": {"ωB97M-V electronic energy": -12.7, "spin–orbit shift": 0.0, "PBE0-D3(BJ) zero-point energy": 0.7, "heating to 298 K": -3.5}, "PBE0-D3(BJ)_entropy_at_298_K_J_per_mol_K": -159, "ωB97M-V_Gibbs_energy_at_1_bar_kJ_per_mol": {"298 K": 32, "500 K": 65, "700 K": 98}, "D3(BJ)_dispersion's_part_of_PBE0's_value_kJ_per_mol": -13.0}, "saddle_in_PBE0-D3(BJ)": {"imaginary_wavenumber_cm⁻¹": 500, "breaking": [{"bond": "S–H", "length_Å": 1.493, "order": 0.67}, {"bond": "Zn–O", "length_Å": 1.868, "order": 0.32}], "forming": [{"bond": "O–H", "length_Å": 1.42, "order": 0.26}, {"bond": "Zn–S", "length_Å": 2.49, "order": 0.23}], "moving_hydrogen's_intrinsic_charge_e": 0.21, "centre's_intrinsic_charge_e": 1.42, "atoms_Å": "Zn 0.000 0.000 0.000; C -0.896 -0.836 -3.040; C -1.153 0.570 -2.508; C -0.014 1.500 -2.914; C -2.473 1.097 -3.057; O -1.287 0.546 -1.105; H 0.054 -1.222 -2.658; H -1.693 -1.508 -2.718; H -0.844 -0.855 -4.131; H -0.190 2.500 -2.513; H 0.084 1.573 -4.000; H 0.939 1.135 -2.518; H -3.290 0.442 -2.750; H -2.669 2.093 -2.658; H -2.459 1.152 -4.147; C 1.912 -2.911 -0.273; C 2.586 -1.577 0.013; C 3.130 -0.967 -1.269; C 3.701 -1.751 1.033; O 1.639 -0.682 0.580; H 1.094 -2.782 -0.987; H 1.501 -3.333 0.646; H 2.616 -3.630 -0.696; H 3.888 -1.611 -1.720; H 3.579 0.006 -1.064; H 2.330 -0.831 -2.001; H 4.162 -0.787 1.255; H 4.471 -2.427 0.659; H 3.303 -2.164 1.962; S -0.162 0.108 2.483; H 1.070 -0.463 1.863; H 0.342 1.349 2.571"}}, "rates": {"method": "Transition-state theory for this one path, with no tunnelling or recrossing, for a free precursor molecule in 100 Pa of the co-reactant. It's capped where the step or its reverse would outrun the collisions of hard spheres 5 Å across. Where the two bind by over about 90 kJ/mol, most of the precursor can be held as their complex, and reacts more slowly than this. It's the forward rate alone, in the high-pressure limit, so a small molecule at a reactor's pressure can be far slower, and a surface far faster. The rates aren't checked against measurements, and an error of 10 kJ/mol changes one 8-fold at 300 °C. The methods share their entropies, whose error can be tenfold too, and isn't in the spread.", "200 °C": {"log10_of_the_rate_per_s": {"ωB97M-V": 3.3, "PBE0-D3(BJ)": 4.7, "r²SCAN-D4": 4.7, "ωB97M(2)": 3.1, "CCSD(T)": 3.4}, "spread_across_methods_in_powers_of_ten": 1.6, "in_ωB97M-V": {"set_by": "the saddle", "ΔH_kJ_per_mol": -14, "log10_of_the_prefactor_of_exp(−ΔH/RT)_per_s": 1.7}}, "300 °C": {"log10_of_the_rate_per_s": {"ωB97M-V": 3.1, "PBE0-D3(BJ)": 4.2, "r²SCAN-D4": 4.3, "ωB97M(2)": 2.9, "CCSD(T)": 3.1}, "spread_across_methods_in_powers_of_ten": 1.3, "in_ωB97M-V": {"set_by": "the saddle", "ΔH_kJ_per_mol": -14, "log10_of_the_prefactor_of_exp(−ΔH/RT)_per_s": 1.8}}, "400 °C": {"log10_of_the_rate_per_s": {"ωB97M-V": 2.9, "PBE0-D3(BJ)": 3.9, "r²SCAN-D4": 3.9, "ωB97M(2)": 2.8, "CCSD(T)": 3.0}, "spread_across_methods_in_powers_of_ten": 1.1, "in_ωB97M-V": {"set_by": "the saddle", "ΔH_kJ_per_mol": -13, "log10_of_the_prefactor_of_exp(−ΔH/RT)_per_s": 1.9}}}, "species": [{"species": "Zn(OtBu)2", "name": "bis(tert-butoxo)zinc", "formula": "C8H18O2Zn", "spin": "singlet", "starts_relaxed": {"by the learned potential": 32, "by DFT, until clearly higher": 3}, "in_PBE0-D3(BJ)": {"bonds_to_the_centre": [{"ligand": "OtBu", "count": 2, "distances_Å": {"Zn–O": 1.758}, "bond_order": 0.48, "relaxed_force_constant_N_per_m": 356, "ligand's_intrinsic_charge_e": -0.7}], "angles_degrees": {"O–Zn–O": [174]}, "centre's_charge_e": {"intrinsic": 1.41, "Bader": 1.21}, "dipole_moment_D": 1.52, "highest_filled_level_eV": -7.35, "orbital_gap_eV": 6.67, "zero_point_energy_kJ_per_mol": 657.6, "entropy_at_298_K_J_per_mol_K": 511, "strongest_harmonic_infrared_bands_[cm⁻¹,km/mol]": [[1008, 219], [1218, 210], [3026, 109], [3102, 165], [3136, 160]], "atoms_Å": "Zn 0.000 0.000 0.000; C -1.136 -0.197 -2.997; C -1.687 0.854 -2.041; C -0.947 2.173 -2.230; C -3.178 1.049 -2.281; O -1.558 0.413 -0.703; H -0.060 -0.334 -2.838; H -1.633 -1.154 -2.830; H -1.278 0.091 -4.041; H -1.316 2.915 -1.520; H -1.075 2.566 -3.241; H 0.126 2.039 -2.061; H -3.706 0.108 -2.125; H -3.574 1.784 -1.579; H -3.372 1.396 -3.298; C 1.316 -2.709 1.211; C 2.187 -1.559 0.722; C 2.577 -1.780 -0.735; C 3.436 -1.444 1.585; O 1.497 -0.332 0.861; H 0.416 -2.799 0.592; H 1.005 -2.532 2.242; H 1.844 -3.664 1.166; H 3.166 -2.691 -0.863; H 3.162 -0.934 -1.099; H 1.682 -1.876 -1.361; H 4.048 -0.607 1.245; H 4.035 -2.356 1.539; H 3.155 -1.262 2.623"}}, {"species": "H2S", "name": "hydrogen sulfide", "formula": "H2S", "smiles": "S", "spin": "singlet"}, {"species": "Zn(OtBu)(SH)", "name": "(tert-butoxo)(sulfanyl)zinc", "formula": "C4H10OSZn", "spin": "singlet", "starts_relaxed": {"by the learned potential": 32, "by DFT, until clearly higher": 2}, "in_PBE0-D3(BJ)": {"bonds_to_the_centre": [{"ligand": "OtBu", "count": 1, "distances_Å": {"Zn–O": 1.763}, "bond_order": 0.45, "relaxed_force_constant_N_per_m": 348, "ligand's_intrinsic_charge_e": -0.73}, {"ligand": "SH", "count": 1, "distances_Å": {"Zn–S": 2.132}, "bond_order": 0.63, "relaxed_force_constant_N_per_m": 226, "ligand's_intrinsic_charge_e": -0.58}], "angles_degrees": {"O–Zn–S": [176]}, "centre's_charge_e": {"intrinsic": 1.3, "Bader": 1.04}, "dipole_moment_D": 1.38, "highest_filled_level_eV": -7.43, "orbital_gap_eV": 6.51, "zero_point_energy_kJ_per_mol": 352.3, "entropy_at_298_K_J_per_mol_K": 426, "strongest_harmonic_infrared_bands_[cm⁻¹,km/mol]": [[1005, 128], [1224, 145], [3027, 51], [3103, 79], [3135, 57]], "atoms_Å": "Zn 0.000 0.000 0.000; C 2.300 -3.026 1.437; C 1.550 -1.710 1.592; C 0.430 -1.862 2.615; C 2.508 -0.608 2.025; O 1.009 -1.410 0.320; H 1.615 -3.808 1.106; H 3.085 -2.921 0.688; H 2.755 -3.335 2.380; H -0.110 -0.916 2.736; H -0.279 -2.623 2.284; H 0.814 -2.150 3.595; H 3.287 -0.472 1.272; H 2.985 -0.839 2.980; H 1.973 0.341 2.143; S -1.264 1.634 -0.530; H -0.231 2.421 -0.878"}}, {"species": "tBuOH", "name": "tert-butanol", "formula": "C4H10O", "smiles": "CC(C)(C)O", "spin": "singlet"}], "run_times": ["search over shapes, conformers and spins, with the learned potential OrbMol-v2, 4 runs (3 to 29 atoms): 17 to 130 s each on 4 vCPUs (AMD EPYC).", "PBE0-D3(BJ) relaxations and vibrations, in the DFT code (29 atoms): 481 s on 16 vCPUs (AMD EPYC).", "single points in four functionals, with PBE0's charges and bond orders, in the DFT code, 2 runs (29 to 32 atoms): 146 to 158 s each on 16 vCPUs (AMD EPYC).", "PBE0-D3(BJ) relaxations and vibrations, in the DFT code, 2 runs (3 to 15 atoms): 8 to 30 s each on 4 vCPUs (AMD EPYC).", "single points in four functionals, with PBE0's charges and bond orders, in the DFT code, 2 runs (3 to 15 atoms): 10 to 38 s each on 4 vCPUs (AMD EPYC).", "PBE0-D3(BJ) relaxations and vibrations, in the DFT code (17 atoms): 181 s on 8 vCPUs (AMD EPYC).", "single points in four functionals, with PBE0's charges and bond orders, in the DFT code (17 atoms): 112 s on 8 vCPUs (AMD EPYC).", "CCSD(T) in a triple-zeta basis, and MP2 in a quadruple-zeta one, in the DFT code, 2 runs (29 to 32 atoms): 35 to 58 s each on one H200.", "CCSD(T) in a triple-zeta basis, and MP2 in a quadruple-zeta one, in the DFT code (3 atoms): 7 s on 4 vCPUs (AMD EPYC).", "CCSD(T) in a triple-zeta basis, and MP2 in a quadruple-zeta one, in the DFT code, 2 runs (15 to 17 atoms): 28 to 411 s each on 16 vCPUs (AMD EPYC).", "search for the saddle point, with the learned potential OrbMol-v2 (32 atoms): 916 s on 4 vCPUs (AMD EPYC).", "PBE0-D3(BJ) saddle search and vibrations, in the DFT code (32 atoms): 240 s on 16 vCPUs (AMD EPYC)."]}